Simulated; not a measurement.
{"formula": "Sc6Rh2Ag", "space_group": "Immm", "property": "Bader charges", "method": {"name": "r²SCAN, with Bader's analysis of the density", "program": "our DFT code", "known_error": "In our tests on over 100 crystals, our DFT code's and VASP's mean charges of an element differed by 0.01 e in the median, and by about 0.3 e at most, in perchlorates, where our DFT code's match a calculation with all the electrons."}, "notes": ["Sites are numbered by element in the order of the structure's list, and are given only where an element's atoms differ by 0.05 e or more.", "A Bader charge is not an oxidation state: in a salt it's usually smaller, and in an alloy it also counts how the atoms share the space.", "Our own script averages the atoms' charges, and gives any maximum of the density on a bond between two like atoms of a non-metal or metalloid to those atoms.", "Electrons between the atoms, as in an electride, count as an atom's unless the density has a maximum there."], "values": {"mean_charges_e": {"Sc": 1.21, "Rh": -2.45, "Ag": -2.39}, "charges_of_unlike_sites_e": {"Sc1": 1.24, "Sc2": 1.06, "Sc3": 1.34, "Rh1": -2.35, "Rh2": -2.55, "Ag1": -1.97, "Ag2": -2.8}, "mean_basin_volumes_Å3": {"Sc": 14.9, "Rh": 30.3, "Ag": 36.2}}, "structure": {"cell": {"a": 8.767, "b": 8.794, "c": 9.658}, "sites": [["Sc", "8l", 0, 0.1988, 0.1708], ["Sc", "8m", 0.3017, 0, 0.2411], ["Sc", "8n", 0.3176, 0.2832, 0], ["Rh", "4e", 0.1664, 0, 0], ["Rh", "4i", 0, 0, 0.364], ["Ag", "2b", 0, 0.5, 0.5], ["Ag", "2d", 0.5, 0, 0.5]], "relaxed_in": "r²SCAN", "starting_structure": "a calculated one from the Alexandria database"}, "ground_state": {"method": "r²SCAN", "program": "our DFT code", "energy_above_hull_meV_per_atom": 43, "magnetic_order": "none"}, "run_times": {"this_property": ["Our DFT code, r²SCAN single point with Bader charges (18 atoms, 256 k-points): 37 s on 16 vCPUs (Intel Xeon)."]}}